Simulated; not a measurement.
{"formula": "MoCrNiRu", "space_group": "Pmmm", "property": "optical response and colour of a metal", "method": {"name": "r²SCAN", "program": "dft", "known_error": "In our tests on 21 metals, its reflectance near 633 nm missed the measured one by 4 percentage points in the median, but by 19 to 28 in copper, TiN and AuAl₂, and in an earlier test by 38 in VN."}, "notes": ["The spectrum is that of independent particles, without local fields or spin–orbit coupling. The free electrons' damping isn't calculated, but taken as 0.1 eV. The transitions between bands are smeared by 0.1 eV, and their lifetimes, which would smooth peaks and dips, are left out.", "A reflectance is a flat surface's at normal incidence, and the colour is that of its mirror reflection in daylight. They and ε are means over polarisations. The film is free-standing and has that mean ε, and the sunlight is AM1.5G. The sphere is far smaller than the wavelength, and a value for a range is a mean over photon energy.", "These are the figures of the magnetic order that is given, and can change much with that order. The plasma energy and colour can be far off if the moments are false.", "The lowest plasmon is taken as the first energy at which ε₁ rises through zero with an ε₂ under 2, or under 5 if that zero is sharp. The strongest peak of energy loss can lie far higher. Over 8 eV ε₁ often grazes zero, so the plasmon can be many eV wide, and another zero could have counted. Its energy hasn't been tested against measurement.", "The remaining notes are on the crystal's structure and ground state.", "r²SCAN puts the magnetic metals Cr, Fe and Co too low in energy beside many of their compounds, so one that has been made can seem unstable, most of all where that element is among its competing phases.", "r²SCAN can give a metal moments that are too large, or that the real one lacks, and can choose the wrong order."], "values": {"unscreened_plasma_energy_of_free_electrons_eV": 4.86, "least_unscreened_plasma_energy_over_polarisations_eV": 3.87, "polarisation_of_plasmon_and_onset": "along c", "lowest_plasmon_eV": 9.91, "interband_onset_eV": null, "reflectance_percent": {"450 nm": 66, "550 nm": 66, "633 nm": 67, "650 nm": 67}, "permittivity_at_633_nm": {"ε1": -5.6, "ε2": 43}, "interband_ε2": {"0.5 eV": 84, "0.75 eV": 83, "1 eV": 80, "1.25 eV": 65, "1.5 eV": 54, "2 eV": 42, "3 eV": 28, "5 eV": 9.7}, "plasmonic_quality_−ε1/ε2_at_633_nm": 0.13, "colour_CIELAB": {"L*": 85, "a*": 1, "b*": 0, "C*": 1}, "sunlight_absorbed_by_an_opaque_piece_percent": 31, "daylight_through_a_10_nm_film_percent": 10, "width_of_hyperbolic_range_eV": 0.0, "absorption_of_a_small_sphere_in_water_um2_per_um3": {"400 to 700 nm": 7.5, "700 to 1350 nm": 2.5}, "mean_interband_ε2_from_800_to_2500_nm": 73}, "structure": {"cell": {"a": 3.784, "b": 3.668, "c": 3.723}, "sites": [["Mo", "1a", 0, 0, 0], ["Cr", "1f", 0.5, 0.5, 0], ["Ni", "1d", 0.5, 0, 0.5], ["Ru", "1g", 0, 0.5, 0.5]], "relaxed_in": "r²SCAN", "starting_structure": "a calculated one from the Alexandria database"}, "ground_state": {"method": "r²SCAN", "program": "dft", "energy_above_hull_meV_per_atom": 109, "magnetic_order": "antiferromagnetic"}, "notes_on_the_results": {"notes": ["The free electrons' plasma energy is 4.86 eV (3.9 along a, 4.8 along b and 5.7 along c). The plasmon is given for light polarised along c, where the crystal conducts best. That polarisation's ε₁ first rises through zero at 1.80 eV, but with an ε₂ of 43 that is too damped to count as a plasmon. The lowest zero that is sharp, or has little loss, is the plasmon at 9.91 eV.", "For light polarised along c, the ε₂ of the transitions between bands is already over 1 at 0.3 eV, the lowest energy that is looked at, so no onset is given. A clear window, in which it stays under 1 just above the plasmon, is looked for only where the plasmon lies under 5 eV.", "At 633 nm, depending on the polarisation, it reflects 66% along a, 69% along b and 66% along c, a contrast of 3 points.", "The absorption of a small sphere of it in water has no strong, clear peak between 0.5 and 5 eV, but rises to 40 μm² per μm³ by 5 eV. The sphere's plasmon needs ε₁ near −3.5 and a small ε₂.", "From 0.44 eV to 1.15 eV, ε₁ is negative for one polarisation and positive for another, and that is the widest of several such stretches. But to count as hyperbolic it has to be larger in size than ε₂ in both, and no such range is 0.05 eV wide. Within that stretch it comes nearest at 0.65 eV, where ε is 27 + 91i along a, 9.8 + 89i along b and −27 + 85i along c."]}, "run_times": {"this_property": ["r²SCAN single point with independent-particle optics (8 atoms, 2,025 k-points, 138 bands, k·p interpolation between the k-points, spin-polarised): 2.4 min on 16 vCPUs (AMD EPYC)."]}}